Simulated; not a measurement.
{"formula": "LaNi2Al9", "space_group": "P6/mmm", "property": "relaxed structure and formation energy", "method": {"name": "r²SCAN", "program": "dft", "known_error": "On alloys and other crystals with few anions or none in our tests, it missed measured formation enthalpies by 0.05 eV per atom and volumes by 1.5% on average. Its competing phases and elements may have used any of our builds. Put on one zero, their energies agreed within 0.13 meV per atom in nine of ten, but about one magnetic run in fifty ended in another state."}, "notes": ["A learned potential took the relaxation's first steps, and DFT finished it. No distortion of lower symmetry was looked for, except any that an order of spins or orbitals brings, so the crystal may be unstable against one.", "The hull is built from a list of measured and predicted phases of these elements, in the same method. Most of those were relaxed by a learned potential and then loosely by DFT, which in a few left the potential's cell as it was.", "In our tests the cohesive energies of 22 transition metals missed by 0.4 eV per atom on average, and a compound carries its elements' errors in proportion.", "The states at the Fermi level are averaged over about 0.1 eV.", "A label such as Al1 counts that element's sites, in the structure's order.", "The formation energy is relative to double hcp La, ferromagnetic fcc Ni and fcc Al."], "structure": {"cell": {"a": 7.845, "c": 3.868}, "sites": [["La", "1a", 0, 0, 0], ["Ni", "2c", "1/3", "2/3", 0], ["Al", "3f", 0.5, 0, 0], ["Al", "6m", 0.2118, 0.4236, 0.5]], "relaxed_in": "r²SCAN", "before_relaxation": {"source": "a calculated one from the Alexandria database", "space_group": "P6/mmm", "cell": {"a": 7.908, "c": 3.877}, "sites": [["La", "1a", 0, 0, 0], ["Ni", "2c", "1/3", "2/3", 0], ["Al", "3f", 0.5, 0, 0], ["Al", "6m", 0.2104, 0.4208, 0.5]]}}, "values": {"formation_energy_eV_per_atom": -0.404, "energy_above_hull_meV_per_atom": 38, "cohesive_energy_eV_per_atom": 4.2, "band_gap_eV": 0.0, "states_at_fermi_level_per_eV_per_atom": 0.43, "unenhanced_sommerfeld_coefficient_mJ_per_K2_per_mol_of_atoms": 1.02, "density_g_per_cm3": 4.02, "volume_Å3_per_atom": 17.18, "magnetic_order": "none", "dimensions_of_bonding": 3, "is_polar": false, "nearest_neighbours_Å": {"Ni–Al": 2.26, "La–Al": 3.47}, "neighbours": {"La": "12 Al at 3.47 Å and 2 La at 3.87 Å", "Ni": "9 Al (3 at 2.26 and 6 at 2.54 Å)", "Al1": "2 Ni at 2.26 Å (180° apart) and 8 Al at 2.80 Å", "Al2": "2 Ni at 2.54 Å (99° apart), 8 Al (4 at 2.80, 2 at 2.86 and 2 at 2.88 Å) and 2 La at 3.47 Å"}, "shortest_distances_of_other_pairs_Å": {"Ni–Ni": 3.87}, "lowest_mixture_of_other_formulas": [{"formula": "LaNiAl6", "space_group": "P4/mmm", "share_of_atoms": 0.667, "formation_energy_eV_per_atom": -0.458, "structure_is_from": "Alexandria"}, {"formula": "NiAl3", "space_group": "Pnma", "share_of_atoms": 0.333, "formation_energy_eV_per_atom": -0.412, "structure_is_from": "the Materials Project"}], "energy_above_that_mixture_meV_per_atom": 38}, "notes_on_the_results": {"notes": ["Another structure of this formula, one from Alexandria in space group I4_1/amd, lies 8 meV per atom below the crystal. That structure has a formation energy of −0.413 eV per atom and 16.1 Å³ per atom, and is listed with 24 atoms in its primitive cell. On its own mesh of k-points, that structure's gap is zero in r²SCAN.", "No lower state came from starting with parallel or opposed spins. The first, coarse run had moments, which died in the relaxation."]}, "run_times": {"relaxation_and_ground_state": ["The learned potential PET-OMat, first guess at the structure, which DFT may not use (12 atoms): 9 s on 4 vCPUs (AMD EPYC).", "r²SCAN single point, 9 runs (12 atoms): from 4 s (250 k-points, light settings) to 27 s (225 k-points, spin-polarised, light settings) on 4 vCPUs, summing to 2.2 min.", "r²SCAN single point, 3 runs (24 atoms, spin-polarised, light settings): from 9 s (5×5×5 k-mesh) to 14 s (162 k-points) on 16 vCPUs (AMD EPYC), summing to 34 s.", "r²SCAN relaxation, 2 runs (12 atoms, 250 k-points, spin-polarised, 5 steps): 9 to 15 s each on 16 vCPUs.", "r²SCAN single point with band energies (12 atoms, 250 k-points, bands at 128 k-points): 14 s on 16 vCPUs (Intel Xeon).", "Together these used 29 vCPU-minutes."]}}